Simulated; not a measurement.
{"formula": "GaAl7N8", "space_group": "Cm", "property": "a dopant's or impurity's charge states, levels and formation energy", "of": {"defect": "S on N's site", "site": ["N", "4b", 0.0613, 0.2506, 0.5008]}, "series": ["Guests on N's site in GaAl7N8 (Cm)", "S on N's site in different crystals"], "results": {"r²SCAN": {"method": {"name": "r²SCAN supercell at one k-point, searched from several starting structures in PBEsol, corrected for its size, and set against HSE06's band edges, with the energies of the states that are stable or nearly so from a larger supercell of 128 atoms", "program": "VASP 6.6.1 for the supercells and the alignment of the band edges, and our DFT code for the host's permittivities, gap in HSE06 and competing phases, with our own scripts for the search, the relaxations and the size correction", "known_error": "As it's run here, 16 levels of single donors were 0.12 eV from measured ones on average, or 39% of their mean depth. It gave no value for 4 more, which may be the harder ones. The tests of the method as it's run here weren't blind: the calculation, and our rules for which values count, were refined after results on those cases had been seen, though nothing was fitted to them. With earlier builds and no larger supercell, a blind test missed our pass mark on 20 donors, whose depths were 0.15 eV from measured ones on average (75% of the mean depth). Formation energies were checked only for 8 interstitial 3d metals in Si, and were 0.43 eV (16%) from measured ones on average, and mostly too low.", "formation_energies": "They are VASP's, all lowered by 0.16 eV, which is our DFT code's difference from it on single points at a charge of +1, each with its own elements. That is because VASP's PAW files here are lighter."}, "values": {"host_band_gap_in_HSE06_eV": 5.23, "stable_charges": [1, 0], "further_charges_may_be_stable": true, "transition_levels": [{"charges": "+1/0", "above_valence_band_eV": null, "below_conduction_band_eV": null}], "formation_energy_with_fermi_level_at_valence_band_top_eV": {"+1": -0.23, "0": null}, "formation_energy_with_fermi_level_in_mid_gap_eV": 2.39, "growth_for_these_energies": {"favours_the_defect": "most", "chemical_potentials_from_elements_at_0_K_eV": {"S": -1.55, "N": -1.3}, "in_equilibrium_with": ["solid GaN from the Materials Project", "solid GaS from the Materials Project"]}}, "bader_charges": {"method": "Bader's partition of r²SCAN's density in our DFT code, on VASP's structures and spins, in units of e. They are usually much smaller than formal charges.", "by_the_cell's_charge": {"+1": {"guest": -1.74, "atom_that_it_replaces": -2.5, "nearest_neighbours": [{"element": "Al", "count": 4, "mean_charge": 2.48, "in_the_perfect_crystal": 2.5}]}}}, "second_code": {"method": "Our DFT code repeated the stable states in r²SCAN as single points on VASP's structures and spins, with its own PAW files and its own energies of the elements. It then searched each for a lower electronic state, with the spin free and the atoms held. The structures, the band edges, any change in a larger supercell and any hydrogen-like estimate are taken from the first calculation, so those aren't checked.", "formation_energy_from_the_elements_in_mid_gap": {"VASP_eV": 2.29, "dft_eV": 2.13, "difference_as_percent": -7.0}, "search_by_charge": {"+1": "It found no state more than 0.05 eV lower."}}}, "HSE06": {"method": {"name": "HSE06 supercell at one k-point, with the atoms relaxed from where r²SCAN left them after a search in PBEsol, and corrected for its size, with r²SCAN's changes of energy in a larger supercell of 128 atoms", "program": "Our DFT code, after the semilocal runs in VASP 6.6.1, with our own scripts for the search, the relaxations and the size correction", "known_error": "As it's run here, 19 levels of single donors were 0.10 eV from measured ones on average, or 32% of their mean depth. It gave no value for 1 more, which may be the harder ones. The tests of the method as it's run here weren't blind: the calculation, and our rules for which values count, were refined after results on those cases had been seen, though nothing was fitted to them. With an earlier build of VASP, no larger supercell and the atoms held, a blind test missed our pass mark on 20 donors, whose depths were 0.13 eV from measured ones on average (59% of the mean depth)."}, "values": {"host_band_gap_eV": 5.23, "stable_charges": [1, 0], "transition_levels": [{"charges": "+1/0", "above_valence_band_eV": 5.17, "below_conduction_band_eV": 0.06, "doubt": "One of its states may have a widely spread carrier, so it is less sure"}]}}, "DD-RSH-CAM": {"method": {"name": "DD-RSH-CAM supercell at one k-point, with the atoms relaxed from where r²SCAN left them after a search in PBEsol, and corrected for its size, with r²SCAN's changes of energy in a larger supercell of 128 atoms", "program": "Our DFT code, after the semilocal runs in VASP 6.6.1, with our own scripts for the search, the relaxations and the size correction", "known_error": "As it's run here, 20 levels of single donors were 0.15 eV from measured ones on average, or 50% of their mean depth, and mostly too deep. The tests of the method as it's run here weren't blind: the calculation, and our rules for which values count, were refined after results on those cases had been seen, though nothing was fitted to them. With an earlier build of VASP, no larger supercell and the atoms held, a blind test missed our pass mark on 17 donors, whose depths were 0.19 eV from measured ones on average (79% of the mean depth)."}, "values": {"host_band_gap_eV": 5.99, "stable_charges": [1, 0], "transition_levels": [{"charges": "+1/0", "above_valence_band_eV": 5.76, "below_conduction_band_eV": 0.22, "doubt": "One of its states may have a widely spread carrier, so it is less sure"}]}}}, "agreement": "The functionals r²SCAN, HSE06 and DD-RSH-CAM agree that this defect can turn positive (a donor level), and that it is stable at a charge of +1 and 0. A level counts here however deep it is, and needn't dope the crystal. Further charges may be stable in r²SCAN. The one level that can be compared is (+1/0): HSE06 and DD-RSH-CAM put it 99% and 96% of the way up their gaps, and differ by 3% of the gap. Levels that aren't settled in r²SCAN are left out of this comparison, and may differ more. These results aren't independent: the hybrids start from r²SCAN's structures and spins, or from each other's, and try no other charge, and r²SCAN takes HSE06's band edges.", "formation_energy_from_the_elements_in_mid_gap": {"about": "The guest comes from its element at 0 K, and any atom that it replaces returns to its own, so no compound limits their chemical potentials. The Fermi level is in the middle of HSE06's gap, and each method has its own lowest charge there. The elements have r²SCAN's structures and magnetic orders in each method, but for weak moments and moves worth under 0.05 eV, and any change that r²SCAN found in a larger supercell is added in each. Unless it's noted otherwise, the r²SCAN and rev-vdW-DF2 values are VASP's, shifted by our DFT code's difference from it on single points in r²SCAN. The HSE06 value comes from the same code and supercells as its levels, with no dispersion forces. The rev-vdW-DF2 value comes from single points in VASP on r²SCAN's structures and spins, at each charge within 0.5 eV of the lowest in r²SCAN. HSE06's and rev-vdW-DF2's formation energies haven't been checked against measurements.", "r²SCAN": {"program": "VASP, shifted towards our DFT code", "charge": 1, "energy_eV": 2.13}, "HSE06": {"program": "our DFT code", "charge": 1, "energy_eV": 1.95, "by_charge_with_fermi_level_at_valence_band_top_eV": {"+1": -0.67, "0": 4.5}}, "rev-vdW-DF2": {"program": "VASP, shifted towards our DFT code", "charge": 1, "energy_eV": 2.26}, "agreement": {"on_the_sign": "they agree", "spread_eV": 0.31, "spread_as_percent_of_the_mean_size": 15}}, "explaining_quantities": {"about": "These are for the first supercell, and the charges that came out stable, except those whose energy is only an estimate. Each functional relaxes from the last one's structure, and stops once it's predicted to gain under 8 meV more (16 in r²SCAN, after its first step), so distances may be a few hundredths of an Å off its own minimum, or still the last one's. One k-point can split bonds that should be equal, by as much as 6% for a soft centre in a narrow gap, and so a splitting of that size doesn't show a real distortion. A guest's move off its site may be false too. Orbitals are Kohn–Sham ones at the supercell's one k-point, which misses the band edges, and count from that functional's own valence-band top with no correction for the cell's charge, so they aren't transition levels. The nearest atoms needn't all be bonded.", "host_band_edges_on_r²SCAN's_structure_with_the_mean_potentials_aligned": {"r²SCAN": {"valence_band_top_eV": 0.0, "conduction_band_bottom_eV": 4.48}, "HSE06": {"valence_band_top_eV": -0.63, "conduction_band_bottom_eV": 4.59}}, "host_static_permittivity_in_r²SCAN_principal_values": [8.0, 8.0, 9.3], "r²SCAN": {"moments_and_shares": "within VASP's atomic spheres", "nearest_atoms_of_the_replaced_atom_Å": {"Al": [1.89, 1.89, 1.89, 1.9]}, "by_charge": {"+1": {"no_atom_moved_in_this_functional": true, "nearest_atoms_Å": {"Al": [2.21, 2.21, 2.21, 2.25]}, "guest_off_its_site_Å": 0.05, "largest_move_of_a_host_atom_Å": 0.39, "the_cell's_moment_μB": 0, "highest_filled_orbital": {"eV": -0.19, "percent_on_the_guest": 3}, "lowest_empty_orbital": {"eV": 5.3, "percent_on_the_guest": 1}}}}, "HSE06": {"moments_and_shares": "Hirshfeld's and Voronoi's, in our DFT code", "nearest_atoms_of_the_replaced_atom_Å": {"Al": [1.89, 1.89, 1.9, 1.9]}, "by_charge": {"+1": {"nearest_atoms_Å": {"Al": [2.21, 2.21, 2.21, 2.25]}, "guest_off_its_site_Å": 0.05, "largest_move_of_a_host_atom_Å": 0.4, "the_cell's_moment_μB": 0, "highest_filled_orbital": {"eV": -0.2, "percent_on_the_guest": 3}, "lowest_empty_orbital": {"eV": 6.08, "percent_on_the_guest": 1}}, "0": {"nearest_atoms_Å": {"Al": [2.22, 2.22, 2.25, 2.31]}, "guest_off_its_site_Å": 0.1, "largest_move_of_a_host_atom_Å": 0.51, "the_cell's_moment_μB": 1, "moment_on_the_guest_μB": 0.0, "highest_filled_orbital": {"eV": 4.16, "percent_on_the_guest": 0}, "lowest_empty_orbital": {"eV": 6.08, "percent_on_the_guest": 1}}}}, "DD-RSH-CAM": {"moments_and_shares": "Hirshfeld's and Voronoi's, in our DFT code", "nearest_atoms_of_the_replaced_atom_Å": {"Al": [1.89, 1.89, 1.9, 1.9]}, "by_charge": {"+1": {"nearest_atoms_Å": {"Al": [2.21, 2.21, 2.22, 2.26]}, "guest_off_its_site_Å": 0.04, "largest_move_of_a_host_atom_Å": 0.4, "the_cell's_moment_μB": 0, "highest_filled_orbital": {"eV": -0.21, "percent_on_the_guest": 4}, "lowest_empty_orbital": {"eV": 6.93, "percent_on_the_guest": 1}}, "0": {"nearest_atoms_Å": {"Al": [2.22, 2.22, 2.25, 2.32]}, "guest_off_its_site_Å": 0.09, "largest_move_of_a_host_atom_Å": 0.51, "the_cell's_moment_μB": 1, "moment_on_the_guest_μB": 0.0, "highest_filled_orbital": {"eV": 4.37, "percent_on_the_guest": 0}, "lowest_empty_orbital": {"eV": 6.94, "percent_on_the_guest": 1}}}}}, "structure": {"host": {"relaxed_in": "r²SCAN", "relaxed_by": "our DFT code", "cell": {"a": 10.019, "b": 6.231, "c": 7.364, "beta": 132.87}, "sites": [["Ga", "2a", 0, 0, 0], ["Al", "2a", 0.0854, 0, 0.6667], ["Al", "2a", 0.5012, 0, 0.0005], ["Al", "2a", 0.5827, 0, 0.666], ["Al", "4b", 0.2511, 0.2502, 0.5008], ["Al", "4b", 0.3348, 0.2494, 0.1681], ["N", "2a", 0.3109, 0, 0.0007], ["N", "2a", 0.3929, 0, 0.6667], ["N", "2a", 0.8052, 0, 1], ["N", "2a", 0.8928, 0, 0.6602], ["N", "4b", 0.0613, 0.2506, 0.5008], ["N", "4b", 0.1471, 0.2548, 0.1709]], "starting_structure": "an ordered model of a disordered alloy, made by putting other elements into a structure from the Materials Project or the Crystallography Open Database and relaxing it with the learned potential PET-OMat"}, "defect_in_r²SCAN": {"supercell_vectors_Å": [[-5.009, -6.231, -5.396], [5.009, -6.231, 5.396], [-5.01, -6.231, 5.398]], "the_16_nearest_atoms_from_the_guest_by_charge_Å": {"+1": [["Al", -0.75, -1.8, 1.04], ["Al", -0.78, 1.79, 1.04], ["Al", -0.76, 0.0, -2.08], ["Al", 2.25, -0.01, 0.0], ["N", 2.51, -1.6, 0.92], ["N", 2.53, 0.03, -1.82], ["N", 2.54, 1.59, 0.88], ["N", -0.05, 3.14, 0.01], ["N", -2.59, -1.58, 0.88], ["Al", -3.16, -0.01, 0.01], ["N", -2.6, -0.04, -1.8], ["N", -0.05, 1.57, -2.75], ["N", -0.11, 1.58, 2.74], ["N", -0.05, -3.17, 0.01], ["N", -0.05, -1.6, 2.75], ["N", -0.11, -1.59, -2.75]]}}}, "notes": {"on all the methods": ["Charges from +1 to −1 were calculated, in a supercell of 64 atoms whose images lie 9.6 Å apart. There, at one mean-value k-point, away from Γ, VASP relaxed 64 defect structures with PBEsol, and then, with r²SCAN, the best at each charge that the defect held. A relaxation stops, often at its first step in the second functional, once it is predicted to gain under 4 meV more in the first or 8 meV in the second (16 after its first step), and that gain is counted. One that runs out of steps may have up to 50 meV left. The size correction (after Kumagai and Oba) uses a static permittivity of 8.0 to 9.3 by axis. Of the structures in PBEsol, 20 began from random distortions on the reported site, at charges of +1, 0 and −1. Where PBEsol left other forms near the best there, the lowest few were relaxed in r²SCAN too. That stage found no clearly lower state that is counted. Each of three sites of N had its own search through the charges. The numbers here are for the site N5, on which the defect costs least in PBEsol at a charge of +1. Of the six sites that N has, only three were calculated.", "The levels on the other sites are only for information, and are from r²SCAN's energies in the first supercell, counted from HSE06's valence-band top. On N6 it costs 0.06 eV less in mid-gap, and has (+1/0) at 4.60 eV. On N3 it costs 0.02 eV less in mid-gap, and has (+1/0) not settled. So a lower state on another site may have been missed.", "Only the nearest neighbours are listed, so longer bonds may be left out.", "An element's sites are numbered in the order in which the structure lists them.", "Every value leaves out spin–orbit coupling, which in r²SCAN hardly changes the host's gap.", "The host was relaxed with its symmetry kept. On a coarser k-mesh that both codes took, VASP's gap with the supercell's PAW files differs from our DFT code's in HSE06 by −0.008 eV (−0.2%), and in DD-RSH-CAM by −0.045 eV (−0.7%). The conduction-band bottom is set by our DFT code's gap, so depths below it from VASP's cells would change by as much against VASP's own.", "DD-RSH-CAM's share of exact exchange comes from the electronic permittivity in r²SCAN, and wasn't made self-consistent. Fitted to the screening in the random-phase approximation on r²SCAN's bands, its inverse range is 1.44 Å⁻¹.", "The search can still miss a lower structure. In 91 settled defects of a random sample, twelve further random starting structures at each charge that they held lowered the least energy at some Fermi level by over 0.1 eV in 11, in r²SCAN's first supercell. The median of those falls was 0.4 eV (17% of the gap), and the largest 1.9 eV. Counting unstable charges too, 27 of 424 states fell by over 0.1 eV. This record's values include no such further random structures.", "To scale any error here, 0.1 eV is 1.9% of this crystal's gap in HSE06. The tests and other runs of ours that the methods' notes cite mostly used earlier builds of the programs."], "on r²SCAN": ["Aligned by the mean electrostatic potential, HSE06's valence-band top lies 0.63 eV below r²SCAN's, and its conduction-band bottom 0.11 eV above r²SCAN's, whose gap is 4.48 eV with the supercell's settings. Unless it is said below, a deep level stays put while those edges move, so its depth changes by that edge's shift.", "With r²SCAN, VASP also relaxed the states that are stable or nearly so in a larger supercell, of 128 atoms whose images lie 11.8 Å apart, and corrected them likewise. That changed their energies by −0.04 eV at +1. The results include those changes, while the structures are the first cell's. Any other charge takes the change of the nearest one that was repeated. Counting from the valence-band top, the first cell alone gave (+1/0) not settled.", "The level (+1/0) isn't settled: at a charge of 0, the search for a trapped electron found, as its lowest, one that has at most a quarter of its orbital on any one atom, and whose depth this method can't give. Such a carrier can still be a small polaron that one atom shares with its neighbours. By r²SCAN or r²SCAN+rVV10, with the self-interaction taken out, most that we examined had over two thirds of their orbital on seven atoms. It isn't known whether the defect can turn negative.", "At a charge of +1, it has 4 Al at 2.21 to 2.25 Å, where N had 4 Al at 1.90 Å.", "These energies put the crystal 2 meV per atom above its competing phases of other formulas, which is within the functional's error, so it is taken as level with them, which narrows the chemical potentials' range or fixes them.", "These further numbers aren't settled. A state at a charge of 0 isn't counted, since a carrier might trap itself more deeply. If it is counted, then by r²SCAN's own states, at +1, 0 and −1, (+1/0) lies 0.05 eV below the conduction-band bottom. At a charge of 0 the search for a trapped electron found one that is bound by 0.35 eV, but only 17% of it lies on its leading atom. The distortion that traps the electron costs 1.56 eV, so that its light would peak at 3.32 eV.", "These numbers aren't settled, and are only for information. With the Fermi level at the valence-band top, the formation energy came out at 4.94 eV or less at a charge of 0. A bound isn't a run's energy, but that of the next charge with a weakly bound carrier added.", "With the Fermi level at the valence-band top, the formation energy is 10.60 eV at a charge of −1. By these runs that charge is never stable, and in a larger cell the defect may not keep it.", "N₂ is taken as no richer than at 1000 K and 1 bar, and all else is at 0 K. With the Fermi level less than 0.23 eV above the valence-band top its energy is below zero, so it would form until it had pushed the Fermi level back.", "The supercell's shape and volume were held, and the strain around this S reaches its images, so the formation energies may be too high or too low.", "HSE06 often makes so wide a gap too narrow, by a few tenths of an eV or, in the widest, by over 2 eV, so levels may lie further from one edge or both than is given, and one just inside the true gap may be missed. The edges' error also passes into the formation energies of charged states, and of those with a shallow or localised carrier.", "The chemical potentials rest on energies at 0 K in r²SCAN, by our DFT code, of the elements, the host and any competing phases, each relaxed within its symmetry and searched for lower magnetic states in small cells. Those phases were picked from lists of known and predicted crystals by earlier calculations and learned potentials' estimates, so one may have been missed. Unmeasured cells that seem to be only the host with a little of the guest weren't counted.", "The formation energy depends only on the difference between the two chemical potentials, and other pairs may give the same."], "on HSE06": ["Our DFT code then relaxed the perfect cell and three of the defect's structures in HSE06, on the same lattice. The perfect cell's atoms moved by up to 0.01 Å, which gained 0.01 eV, and the defect's structures were given the same moves beforehand. The valence-band top and the gap of 5.23 eV are HSE06's by our DFT code for the crystal's own cell, whose atoms were relaxed likewise, but on a k-mesh and with its symmetry kept. That hardly changed the gap.", "A carrier that is widely spread in r²SCAN isn't shown to be localised in the hybrid. Such an electron's level is less sure.", "At each structure's end our DFT code searched for a lower electronic state, with the net spin free. The atoms were held in that search, so it can miss a state that is lower only once they have moved. For the states that count it found none more than 0.03 eV lower.", "With r²SCAN, VASP also relaxed the states that are stable or nearly so in a larger supercell, of 128 atoms whose images lie 11.8 Å apart, and corrected them likewise. That changed their energies by −0.04 eV at +1. HSE06 wasn't run in that cell, and its energies at those charges are given the same changes. Any other charge takes the change of the nearest one that was repeated.", "As the Fermi level rises through the gap, the defect's charge goes from +1 to 0. (+1/0) lies 5.17 eV above the valence-band top and 0.06 eV below the conduction-band bottom. No negative state was found to be stable in the gap (though the crossing (0/−1) lies only 0.23 eV inside the conduction band).", "Counting from the valence-band top, the study from r²SCAN's energies, in the same gap, has (+1/0) not settled.", "At a charge of +1, it has 4 Al at 2.21 to 2.25 Å, where N had 4 Al at 1.90 Å. At a charge of 0, with one unpaired electron and 47% of the atoms' spin on three Al, it has 4 Al at 2.22 to 2.31 Å, where N had 4 Al at 1.90 Å.", "The defect's own relaxation in HSE06 gained 0.00 eV at +1, 0.01 eV at 0 and 0.01 eV at −1. At a charge of 0 the hybrid started from a structure that may spread the electron too far in so polar a crystal, so its level may be deeper.", "HSE06 often makes so wide a gap too narrow, by a few tenths of an eV or, in the widest, by over 2 eV, so levels may lie further from one edge or both than is given, and one just inside the true gap may be missed."], "on DD-RSH-CAM": ["Our DFT code then relaxed the perfect cell and three of the defect's structures in DD-RSH-CAM, on the same lattice. The perfect cell's atoms moved by up to 0.01 Å, which gained 0.00 eV, and the defect's structures were given the same moves beforehand. The valence-band top and the gap of 5.99 eV are DD-RSH-CAM's by our DFT code for the crystal's own cell, whose atoms were relaxed likewise, but on a k-mesh and with its symmetry kept. That hardly changed the gap. DD-RSH-CAM's share of exact exchange falls from 100% at short range to 23% at long range, which is the inverse of the crystal's electronic permittivity, and is half way between at 0.3 Å.", "A carrier that is widely spread in r²SCAN isn't shown to be localised in the hybrid. Such an electron's level is less sure.", "At each structure's end our DFT code searched for a lower electronic state, with the net spin free. The atoms were held in that search, so it can miss a state that is lower only once they have moved. For the states that count it found none more than 0.03 eV lower.", "With r²SCAN, VASP also relaxed the states that are stable or nearly so in a larger supercell, of 128 atoms whose images lie 11.8 Å apart, and corrected them likewise. That changed their energies by −0.04 eV at +1. DD-RSH-CAM wasn't run in that cell, and its energies at those charges are given the same changes. Any other charge takes the change of the nearest one that was repeated.", "As the Fermi level rises through the gap, the defect's charge goes from +1 to 0. (+1/0) lies 5.76 eV above the valence-band top and 0.22 eV below the conduction-band bottom. No negative state was found to be stable in the gap (though the crossing (0/−1) lies only 0.09 eV inside the conduction band).", "Counting from the valence-band top, the study from r²SCAN's energies, in HSE06's gap of 5.2 eV, has (+1/0) not settled.", "At a charge of +1, it has 4 Al at 2.21 to 2.26 Å, where N had 4 Al at 1.90 Å. At a charge of 0, with one unpaired electron and 46% of the atoms' spin on three Al, it has 4 Al at 2.22 to 2.32 Å, where N had 4 Al at 1.90 Å.", "The defect's own relaxation in DD-RSH-CAM gained 0.01 eV at +1, 0.02 eV at 0 and 0.02 eV at −1. At a charge of 0 the hybrid started from a structure that may spread the electron too far in so polar a crystal, so its level may be deeper.", "The following capture's numbers are only for information, and aren't settled, since a carrier has a wide orbital, which so small a cell confines. At a charge of 0 the defect can capture a hole from the valence-band top, which frees 5.76 eV. The atoms then move, by 1.8 amu^½ Å in mass-weighted distance, and give 1.36 eV to phonons, so the emission peaks at 4.40 eV. Of that relaxation, 0.21 eV is the correction for the cell's size, mostly for the ions' polarisation beyond it. The motion and its forces are only those within the cell. By the forces that set off that motion, the phonons' mean energy is 78 meV, and so the Huang–Rhys factor is 18. That makes the band 0.76 eV wide at half its height in the cold, and 0.80 eV at 300 K. The two states' parabolas cross 3.6 eV up, which is the classical barrier to capture without light. Any error in DD-RSH-CAM's gap passes into these energies."]}, "run_times": ["HSE06 single point, with a search for lower states, in our DFT code (64 atoms): 99 s on 8 vCPUs (AMD EPYC).", "HSE06 relaxation, with a search for lower states, in our DFT code, 4 runs (64 atoms): 53 to 314 s each on 8 vCPUs (AMD EPYC).", "HSE06 band edges of the host in our DFT code (16 atoms): 16 s on 16 vCPUs (AMD EPYC).", "HSE06 relaxation of the host's own cell in our DFT code (16 atoms): 155 s on 8 vCPUs (Intel Xeon).", "HSE06 band edges of the host in our DFT code (16 atoms): 84 s on 8 vCPUs (Intel Xeon).", "DD-RSH-CAM single point, with a search for lower states, in our DFT code, 2 runs (64 atoms): 124 to 387 s each on 8 vCPUs (AMD EPYC, Intel Xeon).", "DD-RSH-CAM relaxation, with a search for lower states, in our DFT code, 4 runs (64 atoms): 70 to 675 s each on 8 vCPUs (AMD EPYC, Intel Xeon).", "DD-RSH-CAM band edges of the host in our DFT code (16 atoms): 28 s on 16 vCPUs (AMD EPYC).", "DD-RSH-CAM relaxation of the host's own cell in our DFT code (16 atoms): 94 s on 8 vCPUs (AMD EPYC).", "DD-RSH-CAM band edges of the host in our DFT code (16 atoms): 79 s on 8 vCPUs (AMD EPYC).", "HSE06 single point of a reference in our DFT code, 2 runs (2 to 32 atoms): 8 to 83 s each on 8 vCPUs (AMD EPYC).", "r²SCAN single point, with a search for lower states, in our DFT code, 2 runs (64 atoms): 20 to 63 s each on 8 vCPUs (AMD EPYC, Intel Xeon).", "r²SCAN single point of a reference in our DFT code, 2 runs (2 to 32 atoms): 3 to 6 s each on 8 vCPUs (AMD EPYC)."]}